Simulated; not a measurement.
{"formula": "MgCrO4", "space_group": "Cmcm", "property": "Raman spectrum", "method": {"name": "harmonic modes at Γ, from force constants, Born charges and Raman tensors by perturbation theory in r²SCAN, with Placzek's formula for a powder's areas at 532 nm and 300 K, off resonance", "program": "The DFT code, with our own scripts for the modes, their symmetries and their areas", "known_error": "In our tests on 40 insulators, half of 110 measured Raman lines were met within 1.4%, and nine in ten within 7%; the line of largest area was the one that is measured strongest in 8 of 10 crystals (whose spectra we took from memory), and no efficiency was set against a measured one."}, "notes": ["Strongest means of largest area. Widths aren't calculated, and a narrow line may stand taller.", "Only a few kinds of bond are examined in naming a mode's motion, so it may also stretch others.", "The remaining notes are on the crystal's structure and ground state.", "In a chromate or an alkali metal's vanadate, the gap in r²SCAN can be too wide, as four were by 15 to 23% in our tests."], "caution": "Some of these results are doubtful; see the notes after them.", "values": {"lines_allowed_by_symmetry": 15, "strongest_line_cm-1": 985, "strongest_line_percent_of_area": 26, "strongest_line_efficiency_1e-9_per_cm_per_sr": 320, "total_efficiency_1e-9_per_cm_per_sr": 1200, "lines": [{"frequency_cm-1": 134, "symmetry": "B3g", "area_percent_of_strongest": 1, "kinetic_energy_and_motion": "O 61%, Cr 39%; shifts CrO₄ groups"}, {"frequency_cm-1": 175, "symmetry": "Ag", "area_percent_of_strongest": 1, "kinetic_energy_and_motion": "O 50%, Cr 50%; shifts CrO₄ groups"}, {"frequency_cm-1": 176, "symmetry": "B1g", "area_percent_of_strongest": 3, "kinetic_energy_and_motion": "O 62%, Cr 38%; shifts CrO₄ groups"}, {"frequency_cm-1": 181, "symmetry": "B1g", "area_percent_of_strongest": "<1", "kinetic_energy_and_motion": "O 89%; turns CrO₄ groups"}, {"frequency_cm-1": 243, "symmetry": "B2g", "area_percent_of_strongest": 9, "kinetic_energy_and_motion": "O 100%; turns CrO₄ groups"}, {"frequency_cm-1": 301, "symmetry": "B3g", "area_percent_of_strongest": "<1", "kinetic_energy_and_motion": "O 81%, Cr 19%; turns CrO₄ groups"}, {"frequency_cm-1": 383, "symmetry": "Ag", "area_percent_of_strongest": 38, "kinetic_energy_and_motion": "O 97%; bends CrO₄ groups"}, {"frequency_cm-1": 398, "symmetry": "B2g", "area_percent_of_strongest": 65, "kinetic_energy_and_motion": "O 100%; bends CrO₄ groups"}, {"frequency_cm-1": 416, "symmetry": "B1g", "area_percent_of_strongest": 17, "kinetic_energy_and_motion": "O 85%, Cr 15%; bends CrO₄ groups"}, {"frequency_cm-1": 419, "symmetry": "Ag", "area_percent_of_strongest": 23, "kinetic_energy_and_motion": "O 85%, Cr 15%; bends CrO₄ groups"}, {"frequency_cm-1": 442, "symmetry": "B3g", "area_percent_of_strongest": 8, "kinetic_energy_and_motion": "O 90%; bends CrO₄ groups"}, {"frequency_cm-1": 820, "symmetry": "B1g", "area_percent_of_strongest": 7, "kinetic_energy_and_motion": "O 64%, Cr 36%; stretches Cr–O antisymmetrically"}, {"frequency_cm-1": 872, "symmetry": "Ag", "area_percent_of_strongest": 88, "kinetic_energy_and_motion": "O 83%, Cr 17%; stretches Cr–O"}, {"frequency_cm-1": 985, "symmetry": "Ag", "area_percent_of_strongest": 100, "kinetic_energy_and_motion": "O 84%, Cr 16%; stretches Cr–O"}, {"frequency_cm-1": 1015, "symmetry": "B3g", "area_percent_of_strongest": 18, "kinetic_energy_and_motion": "O 68%, Cr 32%; stretches Cr–O antisymmetrically"}], "optical_modes_by_where_symmetry_allows_them": {"Raman": "5Ag + 4B1g + 2B2g + 4B3g", "infrared": "5B1u + 6B2u + 4B3u", "neither Raman nor infrared": "3Au"}, "mean_electronic_permittivity": 3.49}, "structure": {"cell": {"a": 5.485, "b": 8.314, "c": 6.345}, "sites": [["Mg", "4a", 0, 0, 0], ["Cr", "4c", 0, 0.3587, 0.25], ["O", "8f", 0, 0.2467, 0.0438], ["O", "8g", 0.2479, 0.973, 0.25]], "relaxed_in": "r²SCAN", "starting_structure": "a calculated one from the Materials Project"}, "ground_state": {"method": "r²SCAN", "program": "dft", "energy_above_hull_meV_per_atom": 0, "magnetic_order": "none"}, "notes_on_the_results": {"notes": ["The line at 872 cm⁻¹ is 88% as strong as the strongest, so a small error could make them change places.", "In the vibration at 985 cm⁻¹, with the largest move of an atom taken as 0.1 Å, the first-order changes of length include 0.00 to +0.12 Å for Cr–O (1.61 to 1.68 Å long, and changing most at 1.61) and −0.07 to −0.01 Å for Mg–O (2.07 to 2.10 Å long, and changing most at 2.07).", "For the three strongest lines, the sites with at least 15% of the kinetic energy are: O1 (82%) and Cr (16%) in the Ag line at 985 cm⁻¹; O2 (83%) and Cr (17%) in the Ag line at 872 cm⁻¹; O2 (59%) and O1 (41%) in the B2g line at 398 cm⁻¹. An element's sites are numbered in the structure's order.", "With a least direct gap of only 2.76 eV in r²SCAN, the Raman strengths are rough, and in our test a gap of 1.2 eV gave ZnO the wrong strongest line. They grow fast as a gap narrows, so any error in the gap shows in them, and a laser of 2.33 eV that is near the real gap, or above it, gives other strengths, by resonance.", "A separate calculation of its harmonic spectrum, by frozen waves, found no imaginary mode at its own wavevectors."]}, "run_times": {"this_property": ["r²SCAN DFPT Γ-point phonons, permittivity and Born charges with their ground state (12 atoms, 128 k-points, further k-points of its own for the field's response): 27 s on 16 vCPUs (AMD EPYC).", "r²SCAN DFPT Raman tensors and χ⁽²⁾ with their ground state (12 atoms, 100 k-points, further k-points of its own for the field's response): 42 s on 16 vCPUs (AMD EPYC).", "Together these used 18 vCPU-minutes."]}}